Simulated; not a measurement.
{"formula": "Sr2Au3Ga6", "space_group": "P-62m", "property": "relaxed structure and formation energy", "method": {"name": "r²SCAN", "program": "our DFT code", "known_error": "On alloys and other crystals with few anions or none in our tests, it missed measured formation enthalpies by 0.05 eV per atom and volumes by 1.5% on average. Its competing phases and elements may have used any of our builds. Put on one zero, their energies agreed within 0.13 meV per atom in nine of ten, but about one magnetic run in fifty ended in another state."}, "notes": ["A learned potential took the relaxation's first steps, and DFT finished it. No distortion of lower symmetry was looked for, except any that an order of spins or orbitals brings, so the crystal may be unstable against one.", "The values with spin–orbit coupling rest on a further run, with no atom moved. All the others leave it out. In our tests on six compounds, our DFT code and VASP differed by 0.01 eV per atom on average in the coupling's effect on the formation energy.", "The hull is built from a list of measured and predicted phases of these elements, in the same method. Most of those were relaxed by a learned potential and then loosely by DFT, which in a few left the potential's cell as it was.", "In our tests the cohesive energies of 22 transition metals missed by 0.4 eV per atom on average, and a compound carries its elements' errors in proportion.", "The states at the Fermi level are averaged over about 0.1 eV.", "A label such as Ga1 counts that element's sites, in the structure's order.", "The formation energy is relative to fcc Sr (ferromagnetic in r²SCAN, unlike the real metal; the moments lower that metal by about 8 meV per Sr atom), fcc Au and α-Ga.", "Our list of phases has no other structure of this formula, so none was compared."], "structure": {"cell": {"a": 7.919, "c": 4.321}, "sites": [["Sr", "2c", "1/3", "2/3", 0], ["Au", "3g", 0.3665, 0, 0.5], ["Ga", "3f", 0.1871, 0, 0], ["Ga", "3g", 0.694, 0, 0.5]], "relaxed_in": "r²SCAN", "before_relaxation": {"source": "a calculated one from the Alexandria database", "space_group": "P-62m", "cell": {"a": 8.026, "c": 4.369}, "sites": [["Sr", "2c", "1/3", "2/3", 0], ["Au", "3g", 0.3659, 0, 0.5], ["Ga", "3f", 0.1884, 0, 0], ["Ga", "3g", 0.6928, 0, 0.5]]}}, "values": {"formation_energy_eV_per_atom": -0.54, "energy_above_hull_meV_per_atom": 33, "cohesive_energy_eV_per_atom": 3.35, "band_gap_eV": 0.0, "states_at_fermi_level_per_eV_per_atom": 0.37, "unenhanced_sommerfeld_coefficient_mJ_per_K2_per_mol_of_atoms": 0.87, "density_g_per_cm3": 8.38, "volume_Å3_per_atom": 21.33, "magnetic_order": "none", "formation_energy_with_spin_orbit_eV_per_atom": -0.558, "band_gap_with_spin_orbit_eV": 0.0, "states_at_fermi_level_with_spin_orbit_per_eV_per_atom": 0.36, "dimensions_of_bonding": 3, "is_polar": false, "nearest_neighbours_Å": {"Ga–Ga": 2.57, "Au–Ga": 2.59, "Sr–Au": 3.32}, "neighbours": {"Sr": "6 Au at 3.32 Å and 9 Ga (3 at 3.37 and 6 at 3.50 Å)", "Au": "5 Ga (3 at 2.59 and 2 at 2.69 Å) and 4 Sr at 3.32 Å", "Ga1": "6 Ga (2 at 2.57 and 4 at 3.02 Å), 2 Au at 2.59 Å and 2 Sr at 3.37 Å", "Ga2": "3 Au (1 at 2.59 and 2 at 2.69 Å), 4 Ga at 3.02 Å and 4 Sr at 3.50 Å"}, "lowest_mixture_of_other_formulas": [{"formula": "SrAuGa3", "space_group": "Cmcm", "share_of_atoms": 0.606, "formation_energy_eV_per_atom": -0.593, "structure_is_by_analogy": true}, {"formula": "SrAu2Ga2", "space_group": "P4/nmm", "share_of_atoms": 0.303, "formation_energy_eV_per_atom": -0.64, "structure_is_from": "the Materials Project"}, {"formula": "AuGa2", "space_group": "Fm-3m", "share_of_atoms": 0.091, "formation_energy_eV_per_atom": -0.225, "structure_is_from": "the Materials Project"}], "energy_above_that_mixture_meV_per_atom": 33}, "notes_on_the_results": {"notes": ["No moments survive from a start with parallel spins."]}, "run_times": {"relaxation_and_ground_state": ["The learned potential PET-MAD, first guess at the structure, which DFT may not use (11 atoms): 13 s on 4 vCPUs (AMD EPYC).", "Our DFT code, r²SCAN single point, 4 runs (11 atoms): from 12 s (200 k-points, light settings) to 26 s (539 k-points) on 4 vCPUs (AMD EPYC), summing to 78 s.", "Our DFT code, r²SCAN relaxation, 2 runs (11 atoms, 5 steps): 12 s (225 k-points) and 18 s (539 k-points) on 16 vCPUs (AMD EPYC).", "Our DFT code, r²SCAN single point with band energies (11 atoms, 225 k-points, bands at 116 k-points): 15 s on 16 vCPUs (AMD EPYC).", "Our DFT code, r²SCAN single point with density of states (11 atoms, 112 k-points, 896-point k-mesh for the density of states): 33 s on 4 vCPUs (AMD EPYC).", "Our DFT code, r²SCAN+SOC single point with density of states (11 atoms, 112 k-points, 896-point k-mesh for the density of states): 36 s on 16 vCPUs (AMD EPYC).", "Together these used 30 vCPU-minutes."]}}